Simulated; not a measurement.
{"formula": "Ag2USe3", "space_group": "P2_1/m", "property": "altermagnetism and spin splitting", "method": {"name": "r²SCAN+rVV10", "program": "dft", "known_error": "Its classing of a given order agreed with a second analysis for all 137 antiferromagnets in our tests, so it is as sure as the calculated order and structure."}, "notes": ["The values leave out spin–orbit coupling.", "The remaining notes are on the crystal's structure and ground state.", "A partly filled 5f shell has several states in r²SCAN, and a calculation can end in one that is up to 0.1 eV per atom above the lowest, with another gap and another ranking of the magnetic orders.", "The moments on uranium are the spins alone, without the orbital moment, which opposes the spin and is usually as large or larger. The real moments on uranium, and their order, may be quite different, or they may vanish.", "r²SCAN puts the filled 5f levels of uranium too high and the empty ones too low, so the real gap may be much wider than r²SCAN's.", "With spin–orbit coupling a gap in r²SCAN+rVV10 is usually too narrow, so it needn't be nearer the real one than the gap without.", "r²SCAN+rVV10 can choose the wrong magnetic order, or give one to a crystal that really has none."], "caution": "The crystal's structure or ground state is in some doubt; see the notes after the results.", "values": {"is_altermagnet": false, "largest_spin_moment_within_a_sphere_μB": 2.02}, "structure": {"cell": {"a": 6.9, "b": 4.178, "c": 11.502, "beta": 119.15}, "sites": [["Ag", "2e", 0.0691, 0.25, 0.4378], ["Ag", "2e", 0.4894, 0.25, 0.1602], ["U", "2e", 0.935, 0.25, 0.814], ["Se", "2e", 0.2082, 0.25, 0.6985], ["Se", "2e", 0.3457, 0.25, 0.3421], ["Se", "2e", 0.7727, 0.25, 0.006]], "relaxed_in": "r²SCAN+rVV10", "starting_structure": "a calculated one from the Alexandria database"}, "ground_state": {"method": "r²SCAN+rVV10", "program": "dft", "energy_above_hull_meV_per_atom": 33, "magnetic_order": "antiferromagnetic"}, "notes_on_the_results": {"notes": ["In the calculated order, spins are parallel out to 4.44 Å, and opposed in all of the U–U pairs at 6.90 Å and in none at 7.10 Å. The real crystal's pattern can be another.", "It isn't an altermagnet, since a translation takes one spin's atoms to the other's, which makes the two spins' bands the same at every k-point. None of the orders that were searched is one.", "The remaining notes are on the crystal's structure and ground state.", "The crystal's relaxation moved far from the starting structure."]}}